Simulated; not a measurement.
{"formula": "HfO2", "space_group": "P4_2/mnm", "property": "point defect", "of": {"defect": "O vacancy"}, "method": {"name": "DD-RSH-CAM supercell at one k-point, with the atoms held where r²SCAN left them after a search in PBEsol, and corrected for its size", "program": "VASP 6.6.1, with our DFT code for the band gap and the permittivities, and pydefect 0.10.1 for the correction", "known_error": "Seven anion vacancies' levels were 0.2 eV from measured ones on average."}, "notes": ["Charges from +2 to 0 were calculated, in a supercell of 72 atoms whose images lie 9.7 Å apart. There, at one mean-value k-point, away from Γ, VASP relaxed six defect structures with PBEsol, and then, with r²SCAN, the best at each charge that the defect held. A relaxation stops, often at its first step in the second functional, once it is predicted to gain under 4 meV more in the first or 8 meV in the second, and that gain is counted. One that runs out of steps may have up to 50 meV left. The size correction (after Kumagai and Oba) uses a static permittivity of 25 to 29 by axis.", "VASP then ran DD-RSH-CAM on three of the defect's structures and on the perfect cell, with the atoms held. Those are the states that were stable in r²SCAN or might become so, and the hybrid hasn't tested any other charge. The valence-band top is the perfect cell's highest level, moved by r²SCAN's step from its k-point to the true top, and the gap of 6.9 eV is DD-RSH-CAM's by our DFT code. These values leave out spin–orbit coupling, which hardly changes the ground state's gap. DD-RSH-CAM's share of exact exchange falls from 100% at short range to 23% at long range, which is the inverse of the crystal's electronic permittivity, and is half way between at 0.3 Å. Where a band edge is made of d levels whose shell isn't full, DD-RSH-CAM's gap can be far too wide: by 1 to 3 eV in the monoxides from MnO to NiO (Liu et al., 2020, J. Phys.: Condens. Matter 32, 015502). In our tests it is 0.7 eV too wide in TiO₂, whose shell is empty, and in LiCoO₂, whose cobalt has no moment, it is 6.5 eV where HSE06 gives 4.2.", "The remaining notes are on the crystal's structure and ground state.", "The gap in r²SCAN is typically 20 to 30% too narrow, by our tests."], "caution": "Some of these results are doubtful; see the notes after them.", "values": {"host_band_gap_eV": 6.86, "stable_charges": [2, 1, 0], "further_charges_may_be_stable": true, "transition_levels": [{"charges": "+2/+1", "above_valence_band_eV": 4.13, "below_conduction_band_eV": 2.74}, {"charges": "+1/0", "above_valence_band_eV": 4.88, "below_conduction_band_eV": 1.98}]}, "structure": {"cell": {"a": 4.838, "c": 3.22}, "sites": [["Hf", "2a", 0, 0, 0], ["O", "4f", 0.3051, 0.3051, 0]], "relaxed_in": "r²SCAN", "starting_structure": "a calculated one from the Materials Project"}, "ground_state": {"method": "r²SCAN", "program": "our DFT code", "energy_above_hull_meV_per_atom": 41, "magnetic_order": "none"}, "notes_on_the_results": {"notes": ["As the Fermi level rises through the gap, the defect's charge goes from +2 to +1, then 0. (+2/+1) lies 4.13 eV above the valence-band top and 2.74 eV below the conduction-band bottom. (+1/0) lies 4.88 eV above the valence-band top and 1.98 eV below the conduction-band bottom. No negative state was found to be stable in the gap.", "Counting from the valence-band top, the study from r²SCAN's energies, in HSE06's gap of 5.6 eV, has (+2/+1) at 3.21 eV; (+1/0) at 3.99 eV. That puts (+2/+1) 2.42 eV and (+1/0) 1.64 eV below HSE06's conduction-band bottom.", "At a charge of +2, its 3 nearest Hf (at first 2.09 Å away) move about 0.3 Å outwards. At a charge of +1, with one unpaired electron and 68% of the atoms' spin on three Hf, its 3 nearest Hf (at first 2.09 Å away) move about 0.15 Å outwards. At a charge of 0, its 3 nearest Hf (at first 2.09 Å away) move by under 0.05 Å on average.", "No run was made at a negative charge, since the search stops where PBEsol shows no level of the defect's own for more electrons, so such a state isn't ruled out.", "The remaining notes are on the crystal's structure and ground state.", "The crystal lies 41 meV per atom above another structure of this formula, a measured one (COD 1528988) in space group P2_1/c."]}, "run_times": {"this_property": ["Our DFT code, r²SCAN DFPT permittivity and Born charges with their ground state (6 atoms, 175 k-points, further k-points of its own for the field's response): 14 s on 4 vCPUs (Intel Xeon).", "Our DFT code, RPA@r²SCAN dielectric matrix at one q-point with its ground state (6 atoms, 8 k-points, 677 empty bands, 150 eV screening cutoff): 10 s on 4 vCPUs (Intel Xeon).", "Our DFT code, DD-RSH-CAM single point (6 atoms, 64 k-points): 13 s on 16 vCPUs (Intel Xeon).", "Our DFT code, DD-RSH-CAM's screened stand-in single point with band energies (6 atoms, 64 k-points, bands at 1 k-point): 16 s on 16 vCPUs (Intel Xeon).", "Our DFT code, r²SCAN single point (6 atoms, 175 k-points): 6 s on 4 vCPUs (Intel Xeon).", "Our DFT code, HSE06 single point with band energies (6 atoms, 64 k-points, bands at 1 k-point): 12 s on 16 vCPUs (Intel Xeon).", "Our DFT code, r²SCAN single point with band energies (6 atoms, 250 k-points, bands at 4 k-points): 4 s on 4 vCPUs (Intel Xeon).", "Our DFT code, r²SCAN DFPT Γ-point phonons, permittivity and Born charges with their ground state (6 atoms, 175 k-points, further k-points of its own for the field's response): 26 s on 4 vCPUs (Intel Xeon).", "pydefect, finite-size charge corrections, 8 runs: 2 to 3 s each on 4 vCPUs, summing to 17 s.", "Its runs, timed or not, include those on the perfect crystal, and the semilocal search for the defect's structures."]}}